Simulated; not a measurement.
{"formula": "Na2Cr2O7", "space_group": "P-1", "property": "surface energy and band edges", "of": {"face": "(0 1 1)", "termination": "O, with O at 0.25 Å and 2 O at 0.71 Å beneath it as cut"}, "method": {"name": "r²SCAN on a slab, with HSE06 for the band edges that are marked so", "program": "dft", "known_error": "In our tests on ten faces, ionisation energies were on average 0.4 eV off in HSE06 and 0.8 in r²SCAN, and up to 1.1 and 1.7 too low (MgO), and seven faces' affinities 0.3 and 0.4 eV off on average, and up to 0.9 and 1.2; the surface energy is untested."}, "notes": ["The band edges are the crystal's own, and leave out the face's states in the gap.", "The cut isn't flat, but goes round some atoms.", "The cut breaks 15.4 Na–O (2.34 to 2.63 Å) bonds per nm², for the two new faces together.", "The slab is bare and stoichiometric. A learned potential (PET-OMat) chose its cut and starting positions, from which r²SCAN relaxed it, with its middle held. A reconstruction may have been missed.", "The remaining notes are on the crystal's structure and ground state.", "In a chromate or an alkali metal's vanadate, the gap in r²SCAN can be too wide, as four were by 15 to 23% in our tests."], "values": {"surface_energy_J_per_m2": 0.25, "ionisation_energy_eV": 7.97, "electron_affinity_eV": 5.14, "ionisation_energy_hse06_eV": 8.78, "electron_affinity_hse06_eV": 4.74, "gap_at_face_eV": 2.5, "filled_surface_states_above_valence_top_eV": 0.33, "tensile_surface_stress_averaged_over_directions_N_per_m": 0.0, "outer_atoms_move_out_from_slab_middle_A": {"O": 0.08}}, "structure": {"cell": {"a": 7.698, "b": 9.252, "c": 9.936, "alpha": 75.97, "beta": 70.97, "gamma": 70.38}, "sites": [["Na", "2i", 0.0254, 0.0982, 0.2382], ["Na", "2i", 0.033, 0.2663, 0.8547], ["Na", "2i", 0.4682, 0.7897, 0.3194], ["Na", "2i", 0.473, 0.3921, 0.2788], ["Cr", "2i", 0.1719, 0.5899, 0.5813], ["Cr", "2i", 0.2059, 0.1565, 0.4915], ["Cr", "2i", 0.2979, 0.3735, 0.0343], ["Cr", "2i", 0.3207, 0.9091, 0.9478], ["O", "2i", 0.0723, 0.3337, 0.4125], ["O", "2i", 0.0929, 0.1206, 0.6578], ["O", "2i", 0.1164, 0.311, 0.0603], ["O", "2i", 0.1442, 0.8637, 0.9327], ["O", "2i", 0.2062, 0.4154, 0.664], ["O", "2i", 0.2265, 0.0223, 0.4049], ["O", "2i", 0.2296, 0.6956, 0.6575], ["O", "2i", 0.2392, 0.5248, 0.1095], ["O", "2i", 0.2933, 0.914, 0.114], ["O", "2i", 0.3012, 0.5926, 0.4164], ["O", "2i", 0.3304, 0.0753, 0.8537], ["O", "2i", 0.3988, 0.4066, 0.8658], ["O", "2i", 0.4102, 0.1793, 0.4748], ["O", "2i", 0.4664, 0.2324, 0.1197]], "relaxed_in": "r²SCAN", "starting_structure": "a calculated one from the Materials Project", "slab": {"atoms": 132, "thickness_A": 20.5, "surface_cell": {"a": 7.7, "b": 11.82, "gamma": 90.6}}}, "ground_state": {"method": "r²SCAN", "program": "dft", "energy_above_hull_meV_per_atom": 0, "magnetic_order": "none"}, "notes_on_the_results": {"notes": ["Another cut of this face gives 0.27 J/m²."]}, "run_times": {"this_property": ["The learned potential PET-OMat, first guess at the structure, which DFT may not use (44 atoms): 17 s on 4 vCPUs (AMD EPYC).", "The learned potential PET-OMat, screening and relaxations of candidate slabs, 4 runs: from 2.9 min (at most 128 atoms, 1 face) to 18 min (at most 200 atoms, 8 faces) on 16 vCPUs, summing to 35 min.", "r²SCAN relaxation in a fixed cell, 10 runs (cell with vacuum): from 59 s (88 atoms, 4 k-points, 5 steps) to 3.2 min (132 atoms, 6 k-points, 8 steps) on 16 vCPUs, summing to 17 min.", "r²SCAN single point, 18 runs: from 15 s (44 atoms, 3×3×3 k-mesh) to 3.1 min (132 atoms, 6 k-points, cell with vacuum) on 16 vCPUs, summing to 20 min.", "r²SCAN single point with band energies, 7 runs: from 13 s (44 atoms, 18 k-points, bands at 1 k-point) to 10 min (132 atoms, 9 k-points, bands at 17 k-points, cell with vacuum) on 16 vCPUs (Intel Xeon), summing to 23 min.", "HSE06 single point with band energies (44 atoms, 18 k-points, bands at 2 k-points): 52 s on 32 vCPUs (Intel Xeon).", "HSE06 single point, 4 runs (88 atoms, 4 k-points, cell with vacuum): 2.0 to 7.0 min each on 16 vCPUs, summing to 16 min.", "Together these used 30 vCPU-hours.", "These runs were for 5 cuts of its faces together."]}}